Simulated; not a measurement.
{"material": "amorphous Ta₂O₅ on SiGe", "family": "amorphous insulators on silicon, germanium and other cubic channels", "design": {"channel": "SiGe", "host": "Ta", "guest": null, "share": 0.1, "nitrogen": 0}, "what": "one periodic stack of amorphous Ta₂O₅ and SiGe(001), with two interfaces", "formula": "Ta32Ge44O96Si44", "method": "A stack is periodic, with two abrupt interfaces on SiGe(001), and has no native oxide, interlayer, hydrogen or fixed charge. The insulator has just enough extra anions to take the electrons of the faces' cut bonds. The channel is an unstrained, ordered cell of eight atoms, and not a random alloy. The insulator was melted and quenched between the faces by the learned potential PET-MAD, with every mass set to 25 u, under restraints that keep the channel whole, its back bonds free of anions, the anions apart and the film unpolarised. Then r²SCAN relaxed it for up to about eight steps at one k-point, with the channel's inner planes held, and lined up the two sides by the potentials at their atoms. The insulator's edges are medians over 6 cells of the glass alone, which PET-MAD quenched and r²SCAN relaxed. They are from PBE0 with 1/ε∞ of exact exchange, in one snapshot of PET-MAD's zero-point and 300 K vibrations. The channel's edges are HSE06's at r²SCAN's lattice, with the valence edge raised as spin–orbit coupling raises r²SCAN's. The code is our DFT code, but for the channel's lattice and spin–orbit shift and the glass's ε∞, which are VASP's.", "check_against_measurements": {"summary": "This method failed its check, against internal photoemission from one group on 12 channels and photoemission from seven groups on silicon. Between channels, a change in the insulator's conduction edge over the channel's valence edge was 0.68 eV off (root mean square), where 0.5 was allowed and predicting no change gives 0.70. A change of insulator was 0.69 eV off for electrons, against 0.64, and 0.87 for holes, against 0.92. Without silica, both were about twice as far off as predicting no change. Against internal photoemission, the conduction edges of insulators other than silica lay 0.5 eV too low on silicon, on average, and 0.5 eV too high on germanium. Barriers for holes were 0.7 eV too high on average, and Al₂O₃'s and HfO₂'s on silicon 0.9 to 2.3 eV too high. Nine of the alloy channels weren't compared, SiGe among them. The channel's gap, which the barrier for electrons subtracts, is unchecked, as are the density, the permittivity and the bonds.", "properties": {}}, "caveats": ["The potential feels no long-range field, and it sets where the ions near the interface end up, and so the interface's dipole. Melting eight pairs again in r²SCAN moved their mean barriers by up to 0.7 eV, and the standard errors leave that out.", "A stack has a gap if r²SCAN gives it over 0.3 eV at its one k-point. The others are averaged in, and the mean is unsound if they are the majority.", "By our own rule, a cell is partly crystallised if its cations' strongest Bragg peak is over half a perfect crystal's. Glassy ones have 0.15 to 0.4 of it, and some lie between.", "The hybrid's gaps of these glasses can miss those of real films by about 2 eV either way. Silica's is 9.9 eV against a measured 8.9 (Afanas'ev and Stesmans, 2000)."], "this_stack": {"electron_barrier_ev": 0.454, "hole_barrier_ev": 4.344, "r2scan_gap_at_one_k_point_ev": 0.686}, "mean_of_all_stacks": {"electron_barrier_ev": 0.824, "hole_barrier_ev": 3.975, "percent_with_a_gap": 80.0}, "partly_crystallised": false, "strongest_bragg_peak_of_the_cations": 0.295, "mean_atom_of_the_channel_faces": {"bonds_to_insulator_anions": 2.125, "bonds_to_insulator_cations": 0.0, "bonds_along_the_face": 0.0, "share_with_under_four_bonds": 0.0}, "largest_force_left_ev_angstrom": 0.06, "quench_ps": 13.8, "structure_from_learned_potential": {"lattice_angstrom": [[11.106, 0.0, 0.0], [0.0, 11.106, 0.0], [0.0, 0.0, 32.408]], "sites_fractional": [["Si", 0.9862, 0.9926, 0.4309], ["Ge", 0.3118, 0.2602, 0.4235], ["Si", 0.9839, 0.4198, 0.4334], ["Ge", 0.2508, 0.8033, 0.4222], ["Si", 0.4921, 0.9222, 0.4434], ["Ge", 0.7267, 0.2796, 0.4245], ["Si", 0.4824, 0.5017, 0.4274], ["Ge", 0.7875, 0.7754, 0.431], ["Si", 0.1316, 0.3545, 0.3857], ["Ge", 0.4199, 0.1119, 0.3816], ["Si", 0.1103, 0.8995, 0.3795], ["Ge", 0.3711, 0.6404, 0.3877], ["Si", 0.6142, 0.402, 0.3797], ["Ge", 0.8674, 0.1296, 0.3902], ["Si", 0.6232, 0.8741, 0.3886], ["Ge", 0.9062, 0.6156, 0.3943], ["Si", 0.9995, 0.2435, 0.3435], ["Ge", 0.2565, 0.0153, 0.3418], ["Si", 0.0045, 0.7495, 0.3436], ["Ge", 0.2446, 0.5031, 0.3451], ["Si", 0.5104, 0.26, 0.3394], ["Ge", 0.7451, 0.0027, 0.345], ["Si", 0.5047, 0.7512, 0.3436], ["Ge", 0.7608, 0.5162, 0.3441], ["Si", 0.1223, 0.125, 0.2999], ["Ge", 0.3778, 0.375, 0.2999], ["Si", 0.1223, 0.625, 0.2999], ["Ge", 0.3778, 0.875, 0.2999], ["Si", 0.6223, 0.125, 0.2999], ["Ge", 0.8778, 0.375, 0.2999], ["Si", 0.6223, 0.625, 0.2999], ["Ge", 0.8778, 0.875, 0.2999], ["Si", 0.0027, 0.0, 0.257], ["Ge", 0.2472, 0.25, 0.257], ["Si", 0.0027, 0.5, 0.257], ["Ge", 0.2472, 0.75, 0.257], ["Si", 0.5027, 0.0, 0.257], ["Ge", 0.7472, 0.25, 0.257], ["Si", 0.5027, 0.5, 0.257], ["Ge", 0.7472, 0.75, 0.257], ["Si", 0.1223, 0.375, 0.2142], ["Ge", 0.3778, 0.125, 0.2142], ["Si", 0.1223, 0.875, 0.2142], ["Ge", 0.3778, 0.625, 0.2142], ["Si", 0.6223, 0.375, 0.2142], ["Ge", 0.8778, 0.125, 0.2142], ["Si", 0.6223, 0.875, 0.2142], ["Ge", 0.8778, 0.625, 0.2142], ["Si", 0.0027, 0.25, 0.1713], ["Ge", 0.2472, 0.0, 0.1713], ["Si", 0.0027, 0.75, 0.1713], ["Ge", 0.2472, 0.5, 0.1713], ["Si", 0.5027, 0.25, 0.1713], ["Ge", 0.7472, 0.0, 0.1713], ["Si", 0.5027, 0.75, 0.1713], ["Ge", 0.7472, 0.5, 0.1713], ["Si", 0.1223, 0.125, 0.1285], ["Ge", 0.3778, 0.375, 0.1285], ["Si", 0.1223, 0.625, 0.1285], ["Ge", 0.3778, 0.875, 0.1285], ["Si", 0.6223, 0.125, 0.1285], ["Ge", 0.8778, 0.375, 0.1285], ["Si", 0.6223, 0.625, 0.1285], ["Ge", 0.8778, 0.875, 0.1285], ["Si", 0.0026, 0.9982, 0.0878], ["Ge", 0.2439, 0.2511, 0.0864], ["Si", 0.9986, 0.5039, 0.0849], ["Ge", 0.2442, 0.7523, 0.0829], ["Si", 0.5046, 0.0001, 0.0847], ["Ge", 0.7431, 0.2513, 0.0858], ["Si", 0.4966, 0.5058, 0.0885], ["Ge", 0.7421, 0.7536, 0.0842], ["Si", 0.1023, 0.3629, 0.0442], ["Ge", 0.3807, 0.1321, 0.0437], ["Si", 0.1083, 0.8742, 0.0412], ["Ge", 0.376, 0.6193, 0.0423], ["Si", 0.609, 0.3814, 0.0471], ["Ge", 0.874, 0.117, 0.0477], ["Si", 0.6058, 0.8654, 0.0401], ["Ge", 0.8755, 0.6284, 0.041], ["Si", 0.9938, 0.2239, 0.0006], ["Ge", 0.2134, 0.0374, 0.0076], ["Si", 0.9655, 0.7746, 0.9957], ["Ge", 0.2557, 0.4632, 0.0068], ["Si", 0.4776, 0.2812, 0.0012], ["Ge", 0.7601, 0.981, 0.0036], ["Si", 0.4938, 0.6731, 0.9841], ["Ge", 0.7223, 0.5132, 0.0028], ["O", 0.7598, 0.5613, 0.8281], ["Ta", 0.1611, 0.9195, 0.5149], ["O", 0.9088, 0.6056, 0.7684], ["O", 0.6754, 0.9847, 0.7049], ["O", 0.0452, 0.7452, 0.6414], ["O", 0.2718, 0.9921, 0.9594], ["O", 0.0204, 0.7051, 0.9555], ["Ta", 0.4692, 0.7845, 0.7684], ["O", 0.5659, 0.2463, 0.9633], ["O", 0.4409, 0.8, 0.9681], ["Ta", 0.8462, 0.5408, 0.7191], ["O", 0.1837, 0.5118, 0.9596], ["Ta", 0.6097, 0.49, 0.8], ["O", 0.6123, 0.7581, 0.6403], ["O", 0.642, 0.1699, 0.5369], ["O", 0.0456, 0.9801, 0.618], ["O", 0.5082, 0.9686, 0.9169], ["O", 0.0045, 0.5399, 0.69], ["Ta", 0.6733, 0.1688, 0.836], ["Ta", 0.4429, 0.6953, 0.6554], ["Ta", 0.9294, 0.263, 0.7798], ["O", 0.2918, 0.9638, 0.8746], ["O", 0.845, 0.3818, 0.4418], ["Ta", 0.0802, 0.2209, 0.5063], ["O", 0.8931, 0.3646, 0.732], ["Ta", 0.574, 0.9232, 0.8673], ["O", 0.348, 0.9299, 0.4341], ["O", 0.1346, 0.5826, 0.8064], ["O", 0.4534, 0.5787, 0.9459], ["O", 0.7338, 0.4212, 0.9577], ["O", 0.7748, 0.5744, 0.6132], ["O", 0.0601, 0.365, 0.4724], ["Ta", 0.133, 0.6461, 0.6805], ["O", 0.4413, 0.1024, 0.6796], ["O", 0.6816, 0.7852, 0.8675], ["O", 0.241, 0.2177, 0.7097], ["Ta", 0.9154, 0.9238, 0.5863], ["O", 0.0714, 0.1831, 0.7745], ["Ta", 0.2787, 0.5386, 0.776], ["O", 0.4637, 0.7096, 0.7121], ["O", 0.3386, 0.2031, 0.4748], ["O", 0.7762, 0.1865, 0.6445], ["O", 0.5303, 0.5248, 0.8561], ["O", 0.8168, 0.0523, 0.5757], ["O", 0.7382, 0.0844, 0.9617], ["O", 0.4234, 0.1732, 0.7653], ["O", 0.3158, 0.0465, 0.6062], ["O", 0.84, 0.1717, 0.8167], ["O", 0.869, 0.8762, 0.9819], ["Ta", 0.7909, 0.9914, 0.7435], ["Ta", 0.7727, 0.7376, 0.6359], ["O", 0.3802, 0.4026, 0.4364], ["O", 0.1251, 0.7861, 0.7114], ["O", 0.8169, 0.7851, 0.5797], ["O", 0.1766, 0.8061, 0.4721], ["O", 0.8933, 0.89, 0.4482], ["Ta", 0.2853, 0.1246, 0.6615], ["O", 0.6961, 0.5025, 0.7506], ["O", 0.2551, 0.0262, 0.7824], ["O", 0.2817, 0.203, 0.8313], ["O", 0.6099, 0.2676, 0.4637], ["O", 0.2315, 0.7603, 0.9219], ["O", 0.3634, 0.3603, 0.9852], ["O", 0.5681, 0.0317, 0.6022], ["O", 0.6442, 0.3254, 0.5978], ["Ta", 0.3462, 0.0516, 0.8297], ["O", 0.4998, 0.7959, 0.4697], ["O", 0.3326, 0.7112, 0.7872], ["Ta", 0.1333, 0.6201, 0.9208], ["O", 0.2354, 0.3743, 0.779], ["O", 0.8618, 0.8891, 0.6458], ["O", 0.6556, 0.0819, 0.7775], ["O", 0.0682, 0.05, 0.4693], ["Ta", 0.7336, 0.2504, 0.9456], ["O", 0.2823, 0.6378, 0.6497], ["O", 0.9553, 0.3962, 0.8143], ["O", 0.5333, 0.8071, 0.5495], ["O", 0.6013, 0.6955, 0.7899], ["O", 0.9249, 0.7311, 0.8374], ["O", 0.7155, 0.0127, 0.8602], ["O", 0.6338, 0.325, 0.811], ["O", 0.5119, 0.1039, 0.8476], ["O", 0.6162, 0.2393, 0.7116], ["O", 0.9382, 0.9447, 0.7181], ["Ta", 0.635, 0.4919, 0.5999], ["O", 0.4638, 0.9332, 0.7395], ["O", 0.0212, 0.5565, 0.8826], ["O", 0.4304, 0.2813, 0.5464], ["O", 0.107, 0.1418, 0.986], ["O", 0.1764, 0.0026, 0.6793], ["O", 0.8063, 0.6853, 0.6912], ["Ta", 0.5307, 0.0903, 0.7315], ["O", 0.5087, 0.5451, 0.6335], ["Ta", 0.0397, 0.8996, 0.6728], ["Ta", 0.3501, 0.8858, 0.9261], ["O", 0.4184, 0.0605, 0.5386], ["O", 0.4019, 0.8369, 0.6271], ["O", 0.538, 0.5619, 0.4695], ["O", 0.2678, 0.5624, 0.8803], ["O", 0.2356, 0.5628, 0.7232], ["O", 0.9411, 0.2092, 0.5291], ["O", 0.0165, 0.882, 0.5396], ["O", 0.1844, 0.0847, 0.5335], ["Ta", 0.9788, 0.5659, 0.8246], ["O", 0.4501, 0.7695, 0.8827], ["O", 0.7154, 0.245, 0.8884], ["O", 0.7561, 0.4337, 0.6756], ["O", 0.5394, 0.035, 0.4697], ["O", 0.6045, 0.5638, 0.5493], ["O", 0.6366, 0.6453, 0.9871], ["Ta", 0.7641, 0.7337, 0.8214], ["O", 0.274, 0.2557, 0.6227], ["O", 0.1771, 0.299, 0.5467], ["O", 0.4481, 0.4982, 0.779], ["O", 0.7743, 0.8631, 0.7819], ["O", 0.7334, 0.73, 0.4834], ["O", 0.2849, 0.8655, 0.5482], ["Ta", 0.5859, 0.6921, 0.5057], ["Ta", 0.6819, 0.1483, 0.5916], ["Ta", 0.3007, 0.1938, 0.5672], ["O", 0.4783, 0.9014, 0.8169], ["Ta", 0.4348, 0.9252, 0.5767], ["O", 0.9052, 0.2614, 0.9629], ["Ta", 0.2444, 0.2067, 0.7685], ["Ta", 0.5038, 0.182, 0.4994], ["O", 0.8448, 0.159, 0.7347], ["Ta", 0.7669, 0.2744, 0.6929], ["Ta", 0.4257, 0.6055, 0.8899]]}, "structure_after_r2scan": {"lattice_angstrom": [[11.106, 0.0, 0.0], [0.0, 11.106, 0.0], [0.0, 0.0, 32.408]], "sites_fractional": [["Si", 0.9879, 0.9842, 0.4291], ["Ge", 0.3151, 0.2558, 0.4216], ["Si", 0.986, 0.4128, 0.4333], ["Ge", 0.2523, 0.7935, 0.4207], ["Si", 0.4927, 0.9142, 0.442], ["Ge", 0.7331, 0.2772, 0.4227], ["Si", 0.4829, 0.493, 0.425], ["Ge", 0.7915, 0.7686, 0.4282], ["Si", 0.1319, 0.3508, 0.3856], ["Ge", 0.4224, 0.1047, 0.3821], ["Si", 0.1143, 0.8935, 0.3787], ["Ge", 0.3734, 0.6358, 0.3867], ["Si", 0.6156, 0.3941, 0.3785], ["Ge", 0.8705, 0.1266, 0.3904], ["Si", 0.6251, 0.8661, 0.3882], ["Ge", 0.9086, 0.6109, 0.3935], ["Si", 0.999, 0.2424, 0.3429], ["Ge", 0.2569, 0.0144, 0.3415], ["Si", 0.0034, 0.7473, 0.3428], ["Ge", 0.244, 0.5001, 0.3445], ["Si", 0.5057, 0.2547, 0.3392], ["Ge", 0.7441, 0.0, 0.3451], ["Si", 0.5041, 0.7498, 0.3426], ["Ge", 0.7599, 0.5135, 0.3435], ["Si", 0.1223, 0.125, 0.2999], ["Ge", 0.3778, 0.375, 0.2999], ["Si", 0.1223, 0.625, 0.2999], ["Ge", 0.3778, 0.875, 0.2999], ["Si", 0.6223, 0.125, 0.2999], ["Ge", 0.8778, 0.375, 0.2999], ["Si", 0.6223, 0.625, 0.2999], ["Ge", 0.8778, 0.875, 0.2999], ["Si", 0.0027, 0.0, 0.257], ["Ge", 0.2472, 0.25, 0.257], ["Si", 0.0027, 0.5, 0.257], ["Ge", 0.2472, 0.75, 0.257], ["Si", 0.5027, 0.0, 0.257], ["Ge", 0.7472, 0.25, 0.257], ["Si", 0.5027, 0.5, 0.257], ["Ge", 0.7472, 0.75, 0.257], ["Si", 0.1223, 0.375, 0.2142], ["Ge", 0.3778, 0.125, 0.2142], ["Si", 0.1223, 0.875, 0.2142], ["Ge", 0.3778, 0.625, 0.2142], ["Si", 0.6223, 0.375, 0.2142], ["Ge", 0.8778, 0.125, 0.2142], ["Si", 0.6223, 0.875, 0.2142], ["Ge", 0.8778, 0.625, 0.2142], ["Si", 0.0027, 0.25, 0.1713], ["Ge", 0.2472, 0.0, 0.1713], ["Si", 0.0027, 0.75, 0.1713], ["Ge", 0.2472, 0.5, 0.1713], ["Si", 0.5027, 0.25, 0.1713], ["Ge", 0.7472, 0.0, 0.1713], ["Si", 0.5027, 0.75, 0.1713], ["Ge", 0.7472, 0.5, 0.1713], ["Si", 0.1223, 0.125, 0.1285], ["Ge", 0.3778, 0.375, 0.1285], ["Si", 0.1223, 0.625, 0.1285], ["Ge", 0.3778, 0.875, 0.1285], ["Si", 0.6223, 0.125, 0.1285], ["Ge", 0.8778, 0.375, 0.1285], ["Si", 0.6223, 0.625, 0.1285], ["Ge", 0.8778, 0.875, 0.1285], ["Si", 0.0057, 0.9951, 0.0878], ["Ge", 0.2474, 0.2474, 0.0861], ["Si", 0.0031, 0.4995, 0.085], ["Ge", 0.2482, 0.749, 0.0831], ["Si", 0.5081, 0.9955, 0.0846], ["Ge", 0.7464, 0.2486, 0.0863], ["Si", 0.4991, 0.5034, 0.0884], ["Ge", 0.7461, 0.7497, 0.0841], ["Si", 0.1068, 0.3591, 0.0432], ["Ge", 0.3853, 0.1273, 0.0432], ["Si", 0.1138, 0.8704, 0.0408], ["Ge", 0.3801, 0.6168, 0.0413], ["Si", 0.6134, 0.3776, 0.0475], ["Ge", 0.8758, 0.1128, 0.0475], ["Si", 0.6053, 0.8548, 0.0394], ["Ge", 0.8814, 0.6225, 0.0408], ["Si", 0.0002, 0.2162, 0.0012], ["Ge", 0.2203, 0.031, 0.007], ["Si", 0.9718, 0.7696, 0.9962], ["Ge", 0.2635, 0.4579, 0.0073], ["Si", 0.4837, 0.2775, 0.0019], ["Ge", 0.7635, 0.9721, 0.0051], ["Si", 0.5079, 0.6762, 0.9864], ["Ge", 0.728, 0.5059, 0.0032], ["O", 0.7767, 0.5491, 0.8257], ["Ta", 0.1746, 0.9051, 0.5102], ["O", 0.9345, 0.5858, 0.7649], ["O", 0.696, 0.9719, 0.7018], ["O", 0.0703, 0.7369, 0.6367], ["O", 0.2833, 0.9903, 0.9579], ["O", 0.0294, 0.7011, 0.9556], ["Ta", 0.4874, 0.7713, 0.7646], ["O", 0.5734, 0.239, 0.9644], ["O", 0.4474, 0.7963, 0.9659], ["Ta", 0.8632, 0.5231, 0.7167], ["O", 0.194, 0.5106, 0.9593], ["Ta", 0.6246, 0.4766, 0.7987], ["O", 0.6265, 0.7435, 0.6369], ["O", 0.6541, 0.1553, 0.5342], ["O", 0.0516, 0.9778, 0.619], ["O", 0.5223, 0.9618, 0.9139], ["O", 0.0184, 0.5254, 0.684], ["Ta", 0.6932, 0.1567, 0.8355], ["Ta", 0.4575, 0.6804, 0.6516], ["Ta", 0.9503, 0.2506, 0.7779], ["O", 0.3059, 0.9569, 0.8716], ["O", 0.8451, 0.3826, 0.4418], ["Ta", 0.084, 0.2035, 0.5053], ["O", 0.9179, 0.3493, 0.7295], ["Ta", 0.5879, 0.9089, 0.8654], ["O", 0.3447, 0.9188, 0.44], ["O", 0.1564, 0.5691, 0.8052], ["O", 0.4689, 0.5782, 0.9466], ["O", 0.7416, 0.4102, 0.9587], ["O", 0.7832, 0.5533, 0.6108], ["O", 0.0562, 0.3457, 0.4719], ["Ta", 0.1475, 0.6301, 0.6759], ["O", 0.4572, 0.09, 0.6765], ["O", 0.6985, 0.7716, 0.866], ["O", 0.2535, 0.2013, 0.7066], ["Ta", 0.9326, 0.9055, 0.5852], ["O", 0.0917, 0.1696, 0.774], ["Ta", 0.2962, 0.5261, 0.7724], ["O", 0.4789, 0.6992, 0.7084], ["O", 0.3501, 0.1961, 0.4737], ["O", 0.802, 0.1693, 0.6399], ["O", 0.5457, 0.5165, 0.8536], ["O", 0.825, 0.0234, 0.5721], ["O", 0.743, 0.0757, 0.9622], ["O", 0.4433, 0.167, 0.7598], ["O", 0.3262, 0.0304, 0.6037], ["O", 0.8575, 0.1614, 0.8148], ["O", 0.8719, 0.8677, 0.9822], ["Ta", 0.8067, 0.9785, 0.7419], ["Ta", 0.7862, 0.7162, 0.6329], ["O", 0.3775, 0.3993, 0.4367], ["O", 0.1356, 0.7654, 0.709], ["O", 0.8389, 0.7628, 0.5782], ["O", 0.1749, 0.7832, 0.4701], ["O", 0.893, 0.8848, 0.4468], ["Ta", 0.3004, 0.1069, 0.6581], ["O", 0.7163, 0.4876, 0.7493], ["O", 0.2767, 0.015, 0.7783], ["O", 0.3051, 0.1917, 0.8276], ["O", 0.6182, 0.2603, 0.4626], ["O", 0.2389, 0.7604, 0.9203], ["O", 0.3707, 0.3559, 0.9846], ["O", 0.5806, 0.0191, 0.5998], ["O", 0.658, 0.3078, 0.5964], ["Ta", 0.3651, 0.0388, 0.8268], ["O", 0.5074, 0.786, 0.4681], ["O", 0.3492, 0.7, 0.7826], ["Ta", 0.1439, 0.6184, 0.9209], ["O", 0.2546, 0.3616, 0.775], ["O", 0.8793, 0.8645, 0.6445], ["O", 0.6738, 0.071, 0.7742], ["O", 0.0735, 0.0357, 0.4684], ["Ta", 0.7406, 0.24, 0.946], ["O", 0.2988, 0.6194, 0.6462], ["O", 0.9752, 0.3842, 0.8126], ["O", 0.5466, 0.7966, 0.5474], ["O", 0.6176, 0.6815, 0.787], ["O", 0.9415, 0.719, 0.8325], ["O", 0.7314, 0.9978, 0.857], ["O", 0.6492, 0.3127, 0.8096], ["O", 0.5301, 0.0905, 0.844], ["O", 0.6413, 0.2232, 0.7068], ["O", 0.9552, 0.9322, 0.7165], ["Ta", 0.6431, 0.4739, 0.5957], ["O", 0.4861, 0.9231, 0.7376], ["O", 0.0371, 0.5513, 0.8804], ["O", 0.441, 0.2704, 0.5458], ["O", 0.1121, 0.1335, 0.9856], ["O", 0.1967, 0.982, 0.6779], ["O", 0.8188, 0.6658, 0.6888], ["Ta", 0.5508, 0.0803, 0.7275], ["O", 0.5219, 0.5282, 0.6312], ["Ta", 0.0558, 0.8853, 0.6716], ["Ta", 0.3607, 0.8825, 0.9251], ["O", 0.4299, 0.0516, 0.5372], ["O", 0.4143, 0.8206, 0.6234], ["O", 0.5449, 0.5502, 0.4666], ["O", 0.2849, 0.5604, 0.8819], ["O", 0.2486, 0.5492, 0.7201], ["O", 0.9503, 0.1892, 0.5317], ["O", 0.0396, 0.8665, 0.5402], ["O", 0.1982, 0.071, 0.53], ["Ta", 0.9995, 0.5538, 0.8225], ["O", 0.4646, 0.7607, 0.8822], ["O", 0.725, 0.23, 0.8874], ["O", 0.78, 0.4143, 0.6737], ["O", 0.5463, 0.0241, 0.469], ["O", 0.6111, 0.5508, 0.5464], ["O", 0.6504, 0.6405, 0.9859], ["Ta", 0.7787, 0.7211, 0.8194], ["O", 0.2826, 0.2392, 0.6206], ["O", 0.1846, 0.2842, 0.5445], ["O", 0.4662, 0.4861, 0.7752], ["O", 0.7882, 0.8473, 0.7789], ["O", 0.7415, 0.7179, 0.4808], ["O", 0.302, 0.8533, 0.5432], ["Ta", 0.5939, 0.6798, 0.5018], ["Ta", 0.6972, 0.1311, 0.5876], ["Ta", 0.3101, 0.1817, 0.5645], ["O", 0.4944, 0.8857, 0.8148], ["Ta", 0.4466, 0.9123, 0.5729], ["O", 0.9112, 0.2506, 0.9629], ["Ta", 0.2636, 0.1927, 0.7648], ["Ta", 0.5116, 0.1728, 0.4964], ["O", 0.867, 0.1448, 0.733], ["Ta", 0.7942, 0.2541, 0.6886], ["Ta", 0.4442, 0.5964, 0.8905]]}, "definitions": "The barrier for holes is the channel's valence edge less the insulator's, and that for electrons is the insulator's conduction edge less the channel's. By our own rule, the glass's valence edge passes over one filled level for every 20 anions, which in oxides usually puts it 0.2 to 0.7 eV under the highest, and with nitrogen can put it further. Its conduction edge passes over up to as many empty levels that are spread over fewer than ten atoms.", "run_times": ["r²SCAN and HSE06 on the channel's crystal in our DFT code (8 atoms): 40 s on 16 vCPUs (AMD EPYC).", "melt, quench and vibrations of the glass with PET-MAD, 6 runs (98 atoms): 900 to 1,981 s each on 4 vCPUs (AMD EPYC, Intel Xeon).", "r²SCAN relaxation of the glass in our DFT code, 6 runs (98 atoms): 135 to 507 s each on 16 vCPUs (AMD EPYC, Intel Xeon).", "levels of the glass in our DFT code, once with HSE06 and twice with dielectric-dependent PBE0, 6 runs (98 atoms): 205 to 414 s each on 16 vCPUs (AMD EPYC).", "melt and quench of the insulator on the channel with PET-MAD, 10 runs (216 atoms): 1,024 to 3,684 s each on 16 vCPUs (AMD EPYC).", "r²SCAN relaxation of the stack in our DFT code, 10 runs (216 atoms): 202 to 468 s each on 16 vCPUs (AMD EPYC, Intel Xeon)."]}